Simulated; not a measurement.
{"formula": "CuTi2Se4", "space_group": "C2/m", "property": "band gap", "method": {"name": "HSE06, without phonons or spin–orbit coupling", "program": "dft", "known_error": "In our tests HSE06 left no gap in two magnets that are measured to have one of about 1 eV or more."}, "notes": ["The calculation keeps the crystal's symmetry, so it could miss a gap that needs orbitals or charges to order, or atoms to pair.", "The remaining notes are on the crystal's structure and ground state.", "Without a U, r²SCAN can turn an insulating sulfide or selenide with moments into a metal, as r²SCAN did GaV₄S₈ in our tests, though most such metals had no gap in HSE06 either."], "caution": "The crystal's structure or ground state is in some doubt; see the notes after the results.", "structure": {"cell": {"a": 13.662, "b": 3.611, "c": 6.237, "beta": 116.99}, "sites": [["Cu", "2a", 0, 0, 0], ["Ti", "4i", 0.2499, 0, 0.2374], ["Se", "4i", 0.1227, 0, 0.7858], ["Se", "4i", 0.3736, 0, 0.704]], "relaxed_in": "r²SCAN", "starting_structure": "a calculated one from the Alexandria database"}, "values": {"band_gap_eV": 0.0, "sizes_of_the_largest_moments_within_atomic_spheres_μB": {"Ti": 0.45}}, "ground_state": {"method": "r²SCAN", "program": "dft", "energy_above_hull_meV_per_atom": 41, "band_gap_eV": 0.0, "magnetic_order": "antiferromagnetic", "kind_of_order_is_decided_in_this_method": false}, "notes_on_the_results": {"notes": ["The remaining notes are on the crystal's structure and ground state.", "Another structure of this formula, one built by analogy with a form of CuTi₂S₄, in space group Fd-3m, lies 37 meV per atom below the crystal.", "The magnetic order is undecided, since the lowest states are too close to rank with confidence. DFT often gives a metal weak moments that the real one lacks, so this one's may not be real."]}, "run_times": {"this_property": ["HSE06 single point with band energies (14 atoms, 70 k-points, bands at 9 k-points, spin-polarised): 3.0 min on 16 vCPUs (AMD EPYC).", "HSE06 single point with band energies (14 atoms, 70 k-points, bands at 9 k-points, spin-polarised): 2.9 min on 32 vCPUs (AMD EPYC).", "PBEsol+U single point, 6 runs (14 atoms, 8 k-points, spin-polarised): 11 to 31 s each on 4 vCPUs (AMD EPYC), summing to 1.7 min.", "PBEsol+U search for the lowest filling of the orbitals (14 atoms, 8 k-points, spin-polarised, light settings): 1.7 min on 4 vCPUs (AMD EPYC).", "Together these used 2.6 vCPU-hours."]}}